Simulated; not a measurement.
{"formula": "CrMn2ZnN", "space_group": "P4/mmm", "property": "magnetocrystalline anisotropy and orbital moments", "method": {"name": "r²SCAN with spin–orbit coupling, in the projected form, by second variation, summed by tetrahedra, without the spins' canting", "program": "dft", "known_error": "On 20 ferromagnetic metals in our tests, given their measured structures and orders, it had the measured easy direction for 16 and the anisotropy constant within a factor of two for 10, but another order can reverse its sign. r²SCAN has no unique form for spins that can tilt. On 60 random magnets with small cells, in the DFT code but with smearing, older PAW data and coarser k-meshes, the spin–orbit part in its multicollinear form, which we trust less, differed from the projected form's by a median of 21%, and had the other sign for 6."}, "notes": ["The anisotropy is for 0 K, and includes the dipolar energy. We haven't tested the orbital moments against measurements.", "The remaining notes are on the crystal's structure and ground state.", "A non-collinear magnetic order, of which none was calculated, may be lower.", "r²SCAN can give a metal moments that are too large, or that the real one lacks, and can choose the wrong order.", "r²SCAN's large moments on Mn made several metals' volumes over 5% too large in our tests."], "caution": "The crystal's structure or ground state is in some doubt; see the notes after the results.", "structure": {"cell": {"a": 3.987, "c": 3.878}, "sites": [["Cr", "1a", 0, 0, 0], ["Mn", "2e", 0, 0.5, 0.5], ["Zn", "1c", 0.5, 0.5, 0], ["N", "1b", 0, 0, 0.5]], "relaxed_in": "r²SCAN", "starting_structure": "a calculated one from the Alexandria database"}, "values": {"anisotropy_constant_MJ_per_m3": -0.53, "anisotropy_energy_meV_per_magnetic_atom": -0.068, "easy_plane_at_right_angles_to": "c", "direction_is_clear_of_the_k_point_error": true, "orbital_moments_μB": {"spins along c": {"Cr": -0.017, "Mn": 0.008, "N": -0.003}, "spins along a": {"Cr": -0.015, "Mn": 0.009, "N": -0.001}}}, "ground_state": {"method": "r²SCAN", "program": "dft", "energy_above_hull_meV_per_atom": 48, "magnetic_order": "antiferromagnetic", "kind_of_order_is_decided_in_this_method": false}, "notes_on_the_results": {"notes": ["In the calculated order, spins are opposed in half of the Cr–Mn pairs at 2.78 Å and in none of the Mn–Mn pairs at 2.82 Å. The real crystal's pattern can be another.", "Spin–orbit coupling is added to the collinear state by second variation. In r²SCAN the spin moments within atomic spheres are Cr ±2.22, Mn ±3.16, Zn ±0.07, N ±0.05 μB. The magnetic atoms are taken to be those of Cr and Mn.", "The spins lie in the plane at right angles to c. Along c they cost 0.068 meV per magnetic atom more, so K = −0.53 MJ/m³.", "In meV per magnetic atom, the energy along a less that along c is made of +0.072 from spin–orbit coupling in second variation with smearing, +0.000 from removing the smearing and −0.141 from the dipolar fields between the atoms (without a sample's shape). Half the change in each element's spin–orbit energy is Cr −0.047, Mn +0.119, Zn −0.001, N +0.000. That splits what two elements cause together equally between them, and would add up to the first part if second order were exact.", "Orbital moments are means over a site's atoms, projected on orthogonalised (Löwdin) atomic orbitals, in second variation, and positive where parallel to the atom's spin.", "The dipolar part is summed over the spin density of the run without spin–orbit coupling. It leaves out each atom's field on itself, taking an atom to be all the points that lie nearest to it. With touching spheres as the atoms, it would be −0.140 meV per magnetic atom, in place of −0.141.", "In its projected form, r²SCAN sees the spin density only along the direction that is being tested, so a tilt of the spins away from that direction has no exchange field. Symmetry lets the spins cant when they lie along some of these directions. The projected form leaves out the energy of that canting, which can exceed the whole anisotropy, and reverse its sign.", "The finest k-mesh has 3,456 points. The directions' energies are summed on it by tetrahedra, which have no smearing but converge more slowly with the k-mesh. The density, the spin and orbital moments and the elements' shares have a Gaussian smearing of 0.1 eV. The PAW data and the cutoff, of 561 eV, are the defaults of the DFT code.", "The remaining notes are on the crystal's structure and ground state.", "The magnetic order is undecided, since the lowest states are too close to rank with confidence.", "In its magnetic order, a distortion shifts atoms by up to 0.07 Å, which is averaged out in the structure that is given."]}, "run_times": {"this_property": ["r²SCAN single point (10 atoms, 432 k-points, spin-polarised): 23 s on 4 vCPUs (Intel Xeon).", "NumPy and SciPy, dipolar sum over the spin density: 4 s on 4 vCPUs (Intel Xeon).", "r²SCAN single point with force-theorem magnetic anisotropy, continued from the converged state (10 atoms, 432 k-points, 3,456-point k-mesh for the non-self-consistent bands, spin-polarised): 4.1 min on 4 vCPUs (Intel Xeon).", "Together these used 18 vCPU-minutes."]}}